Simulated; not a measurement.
{"formula": "TaPd6Te", "space_group": "P4/mmm", "property": "plasma frequency and Fermi velocity", "method": {"name": "r²SCAN", "program": "The DFT code and BoltzTraP2 26.3.1", "known_error": "In our tests on 28 metals, its plasma frequencies missed the measured ones by 13% in the median and were mostly too high, most of all in the magnets Fe and FeSn, at 1.7 and 2.6 times the measured."}, "notes": ["BoltzTraP2 interpolated the bands from 385 irreducible k-points. The sums over the Fermi surface are at 300 K, without spin–orbit coupling. The plasma frequency is Drude's, unscreened. All electrons are taken to have one mean free path λ, which isn't calculated. Correlations that make electrons heavier are left out."], "structure": {"cell": {"a": 3.969, "c": 8.208}, "sites": [["Ta", "1a", 0, 0, 0], ["Pd", "1c", 0.5, 0.5, 0], ["Pd", "1d", 0.5, 0.5, 0.5], ["Pd", "4i", 0, 0.5, 0.2279], ["Te", "1b", 0, 0, 0.5]], "relaxed_in": "r²SCAN", "starting_structure": "a calculated one from the Alexandria database"}, "values": {"plasma_frequency_eV": 3.86, "rms_fermi_velocity_1e5_m_per_s": 4.46, "resistivity_times_mean_free_path_1e-16_ohm_m2": 16.3, "lowest_plasma_frequency_eV": 3.67, "highest_plasma_frequency_eV": 3.95, "resistivity_times_mean_free_path_along_best_axis_1e-16_ohm_m2": 16.2, "resistivity_times_mean_free_path_along_worst_axis_1e-16_ohm_m2": 16.3}, "ground_state": {"method": "r²SCAN", "program": "dft", "energy_above_hull_meV_per_atom": 47, "magnetic_order": "none"}, "notes_on_the_results": {"notes": ["The plasma frequency is 3.95 eV in the ab plane and 3.67 along c, with a root mean square of 3.86. On their own k-mesh, these sums have 0.46 states per eV and atom at the Fermi level.", "The resistivity times λ is 16.3 × 10⁻¹⁶ Ω m² in the ab plane and 16.2 along c, with a harmonic mean of 16.3."]}, "run_times": {"this_property": ["r²SCAN single point with band energies, 2 runs (8 atoms, 384 k-points): 16 s (bands at 72 k-points) and 21 s (bands at 164 k-points) on 4 vCPUs (AMD EPYC).", "r²SCAN single point with band energies, 3 runs (8 atoms, 384 k-points): from 8 s to 14 s (both of those: bands at 320 k-points) on 16 vCPUs (AMD EPYC), summing to 33 s.", "BoltzTraP2, band interpolation and Boltzmann transport, 3 runs (8 atoms, 4 bands): from 4 s (72 irreducible k-points) to 6 s (385 irreducible k-points) on 4 vCPUs (Intel Xeon), summing to 14 s.", "Together these used 12 vCPU-minutes."]}}